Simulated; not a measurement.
{"reaction": "TiMe4 + HF → TiMe3F + CH4", "what": "Exchange of Me in tetramethyltitanium with HF, in the gas", "ligands": {"Me": "methyl"}, "about": "Each species is calculated as one uncharged molecule in vacuum, in its lowest form found, whatever its form in a real solid, liquid or vapour. Molecules are chosen to fill series, and some have never been made.", "series": ["Exchange of Me in MMe4 with HF, in the gas", "Exchange of X in TiX4 with HF, in the gas", "Exchange of Me in TiMe4 with a co-reactant, in the gas"], "method": {"program": "The DFT code, in Gaussian basis sets, with all electrons and scalar relativity (X2C).", "structures": "Shapes, conformers and spins were searched with the learned potential OrbMol-v2. The lowest few of each spin were then relaxed in PBE0-D3(BJ), which also gave the harmonic vibrations. That used x2c-TZVPPall on C and H, and the energies' basis on other atoms.", "energies": "Single points on those structures, each with a search for lower electronic states, in x2c-TZVPPall (quadruple zeta from K on) with added diffuse functions, and with no counterpoise correction. Open shells are unrestricted, and so is a singlet where that lowers it. Each species has the spin that is lowest in ωB97M-V, which is the main method. ωB97M(2) is a double hybrid.", "CCSD(T)": "On restricted Hartree–Fock orbitals, in x2c-TZVPPall, plus MP2's change on going to x2c-QZVPPall with added diffuse functions. Hf to Hg instead have cc-pwCVTZ-PP and cc-pwCVQZ-PP, with core potentials. The valence is correlated, with any shells just under it, and the rest is frozen. It isn't extrapolated to a complete basis.", "thermal_terms": "An ideal gas at 1 bar, of rigid rotors with PBE0-D3(BJ)'s unscaled harmonic vibrations. The entropy of modes under about 100 cm⁻¹ is damped by Grimme's formula. Only one conformer counts, so entropies and free energies of floppy molecules are rough. All the methods share these terms, and the spin–orbit shift.", "charges_and_bond_orders": "Intrinsic charges and spin populations come from the DFT code's own form of intrinsic atomic orbitals, and bond orders are Wiberg–Mayer indices in similar orbitals.", "spin_orbit_coupling": "Only degenerate radicals' first-order lowering is counted, from their PBE0 orbitals, or for a free atom from the DFT code's built-in PBE atom."}, "check_against_measurements": "This reaction counts as unchecked, as the check had too few cases like it. On 30 measured exchange enthalpies (nearly all the mean, per ligand, of replacing all of a centre's halides, methyls or hydrides with HF or water), ωB97M-V is off by a mean of 5 kJ/mol (11%), and passes the marks that were set beforehand.", "check_of_the_search": "Of 139 random reactions that were searched again, with 2.5 times the effort and other random starts, 0 of 263 species and 2 of 32 saddles came out over 4 kJ/mol lower. The largest fall in a barrier was 41 kJ/mol (13%). The reaction enthalpies moved by a mean of 0.1 kJ/mol (0.04%). That leaves out 1 whose repeat hadn't ended.", "products_less_reactants": {"enthalpy_at_298_K_kJ_per_mol": {"ωB97M-V": -230.6, "PBE0-D3(BJ)": -225.6, "r²SCAN-D4": -237.4, "ωB97M(2)": -234.9, "CCSD(T)": -226.9}, "agreement": "The 5 values agree on its sign. They span 12 kJ/mol, or 5% of ωB97M-V's.", "its_parts_kJ_per_mol": {"ωB97M-V electronic energy": -238.6, "spin–orbit shift": 0.0, "PBE0-D3(BJ) zero-point energy": 11.0, "heating to 298 K": -3.0}, "PBE0-D3(BJ)_entropy_at_298_K_J_per_mol_K": -2, "ωB97M-V_Gibbs_energy_at_1_bar_kJ_per_mol": {"298 K": -230, "500 K": -229, "700 K": -227}, "D3(BJ)_dispersion's_part_of_PBE0's_value_kJ_per_mol": 5.0}, "barrier": {"path": "One step, in the reactant's spin, in which one molecule of the co-reactant binds to the centre, and passes a hydrogen to the leaving ligand's donor atom. No other mechanism was searched, and one may be faster. Any complex of the two reactants isn't calculated here. Where a Lewis acid meets a base such as NH3 or H2O, the barrier from their complex can be higher by 100 kJ/mol or more.", "search": "It's the lowest found in 16 tries with the learned potential OrbMol-v2, refined in PBE0-D3(BJ). Only the potential's own saddle, which lies close by, was followed downhill to both sides. ", "check_against_measurements": "This kind of step is unchecked, as the check had no such case. A check on 9 measured activation energies (of β-hydride elimination from alkyls of B, Al and Ga, and of the decay of SiH4, Si2H6 and GeH4) missed its marks, as only 5 gave a saddle in PBE0. With ωB97M-V added for such saddles, 9 of the same cases give one, and ωB97M-V is off by a mean of 10 kJ/mol (6.3%), and most on Si2H6, whose saddle lies under its products. Its changes between like molecules are 83% off, and too few are clear for a verdict.", "notes": ["The saddle lies below the separate reactants, which first bind to each other."], "from_the_separate_reactants_to_the_saddle_without_tunnelling": {"enthalpy_at_298_K_kJ_per_mol": {"ωB97M-V": -8.6, "PBE0-D3(BJ)": -10.8, "r²SCAN-D4": -18.4, "ωB97M(2)": -8.8, "CCSD(T)": -7.1}, "agreement": "The 5 values agree on its sign. They span 11 kJ/mol, or 131% of ωB97M-V's.", "its_parts_kJ_per_mol": {"ωB97M-V electronic energy": -10.0, "spin–orbit shift": 0.0, "PBE0-D3(BJ) zero-point energy": 8.2, "heating to 298 K": -6.8}, "PBE0-D3(BJ)_entropy_at_298_K_J_per_mol_K": -138, "ωB97M-V_Gibbs_energy_at_1_bar_kJ_per_mol": {"298 K": 33, "500 K": 60, "700 K": 88}, "D3(BJ)_dispersion's_part_of_PBE0's_value_kJ_per_mol": -6.3}, "saddle_in_PBE0-D3(BJ)": {"imaginary_wavenumber_cm⁻¹": 93, "breaking": [{"bond": "F–H", "length_Å": 0.997, "order": 0.55}, {"bond": "Ti–C", "length_Å": 2.19, "order": 0.64}], "forming": [{"bond": "C–H", "length_Å": 1.65, "order": 0.2}, {"bond": "Ti–F", "length_Å": 2.31, "order": 0.15}], "moving_hydrogen's_intrinsic_charge_e": 0.42, "centre's_intrinsic_charge_e": 1.47, "atoms_Å": "Ti 0.000 0.000 0.000; C -1.252 0.878 1.370; H -1.380 0.198 2.219; H -0.858 1.833 1.726; H -2.230 1.037 0.904; C 1.712 1.139 0.198; H 1.469 2.188 -0.004; H 2.118 1.067 1.212; H 2.482 0.819 -0.511; C 0.996 -1.883 0.509; H 1.412 -1.605 1.483; H 1.807 -1.854 -0.226; H 0.711 -2.940 0.596; C -0.521 0.376 -1.951; H -0.276 -0.503 -2.557; H -1.601 0.543 -2.003; H 0.004 1.248 -2.349; F -1.527 -1.731 -0.082; H -0.611 -2.037 0.169"}}, "rates": {"method": "Transition-state theory for this one path, with no tunnelling or recrossing, for a free precursor molecule in 100 Pa of the co-reactant. It's capped where the step or its reverse would outrun the collisions of hard spheres 5 Å across. Where the two bind by over about 90 kJ/mol, most of the precursor can be held as their complex, and reacts more slowly than this. It's the forward rate alone, in the high-pressure limit, so a small molecule at a reactor's pressure can be far slower, and a surface far faster. The rates aren't checked against measurements, and an error of 10 kJ/mol changes one 8-fold at 300 °C. The methods share their entropies, whose error can be tenfold too, and isn't in the spread.", "200 °C": {"log10_of_the_rate_per_s": {"ωB97M-V": 3.8, "PBE0-D3(BJ)": 4.0, "r²SCAN-D4": 4.8, "ωB97M(2)": 3.8, "CCSD(T)": 3.6}, "spread_across_methods_in_powers_of_ten": 1.2, "in_ωB97M-V": {"set_by": "the saddle", "ΔH_kJ_per_mol": -10, "log10_of_the_prefactor_of_exp(−ΔH/RT)_per_s": 2.6}}, "300 °C": {"log10_of_the_rate_per_s": {"ωB97M-V": 3.7, "PBE0-D3(BJ)": 3.9, "r²SCAN-D4": 4.6, "ωB97M(2)": 3.7, "CCSD(T)": 3.5}, "spread_across_methods_in_powers_of_ten": 1.0, "in_ωB97M-V": {"set_by": "the saddle", "ΔH_kJ_per_mol": -11, "log10_of_the_prefactor_of_exp(−ΔH/RT)_per_s": 2.7}}, "400 °C": {"log10_of_the_rate_per_s": {"ωB97M-V": 3.6, "PBE0-D3(BJ)": 3.8, "r²SCAN-D4": 4.4, "ωB97M(2)": 3.6, "CCSD(T)": 3.5}, "spread_across_methods_in_powers_of_ten": 0.9, "in_ωB97M-V": {"set_by": "the saddle", "ΔH_kJ_per_mol": -11, "log10_of_the_prefactor_of_exp(−ΔH/RT)_per_s": 2.8}}}, "species": [{"species": "TiMe4", "name": "tetramethyltitanium", "formula": "C4H12Ti", "spin": "singlet", "starts_relaxed": {"by the learned potential": 16, "by DFT, until clearly higher": 1}, "in_PBE0-D3(BJ)": {"bonds_to_the_centre": [{"ligand": "Me", "count": 4, "distances_Å": {"Ti–C": 2.063}, "bond_order": 0.9, "relaxed_force_constant_N_per_m": 195, "ligand's_intrinsic_charge_e": -0.36}], "angles_degrees": {"C–Ti–C": [109, 110]}, "centre's_charge_e": {"intrinsic": 1.45, "Bader": 1.96}, "dipole_moment_D": 0.01, "highest_filled_level_eV": -7.53, "orbital_gap_eV": 6.23, "zero_point_energy_kJ_per_mol": 356.3, "entropy_at_298_K_J_per_mol_K": 414, "strongest_harmonic_infrared_bands_[cm⁻¹,km/mol]": [[595, 367], [1141, 63], [1405, 34], [1414, 9], [3108, 55]], "atoms_Å": "Ti 0.000 0.000 0.000; C -1.450 0.609 1.335; H -1.311 0.111 2.301; H -1.393 1.692 1.488; H -2.447 0.362 0.954; C 1.651 1.224 0.182; H 1.482 2.171 -0.341; H 1.852 1.437 1.237; H 2.533 0.739 -0.251; C 0.549 -1.945 0.411; H 1.333 -1.964 1.176; H 0.932 -2.432 -0.492; H -0.311 -2.516 0.778; C -0.730 0.121 -1.926; H 0.089 0.306 -2.629; H -1.225 -0.815 -2.205; H -1.454 0.939 -2.009"}}, {"species": "HF", "name": "hydrogen fluoride", "formula": "HF", "smiles": "F", "spin": "singlet"}, {"species": "TiMe3F", "name": "fluorotrimethyltitanium", "formula": "C3H9FTi", "spin": "singlet", "starts_relaxed": {"by the learned potential": 16, "by DFT, until clearly higher": 1}, "in_PBE0-D3(BJ)": {"bonds_to_the_centre": [{"ligand": "Me", "count": 3, "distances_Å": {"Ti–C": 2.056}, "bond_order": 0.89, "relaxed_force_constant_N_per_m": 203, "ligand's_intrinsic_charge_e": -0.35}, {"ligand": "F", "count": 1, "distances_Å": {"Ti–F": 1.76}, "bond_order": 0.87, "relaxed_force_constant_N_per_m": 415, "ligand's_intrinsic_charge_e": -0.48}], "angles_degrees": {"C–Ti–C": [108], "C–Ti–F": [111]}, "centre's_charge_e": {"intrinsic": 1.53, "Bader": 2.07}, "dipole_moment_D": 1.45, "highest_filled_level_eV": -7.91, "orbital_gap_eV": 6.24, "zero_point_energy_kJ_per_mol": 274.6, "entropy_at_298_K_J_per_mol_K": 399, "strongest_harmonic_infrared_bands_[cm⁻¹,km/mol]": [[593, 253], [763, 204], [1150, 30], [1410, 23], [3117, 32]], "atoms_Å": "Ti 0.000 0.000 0.000; C 0.023 0.352 2.025; H -0.570 -0.401 2.553; H 1.049 0.320 2.406; H -0.398 1.342 2.229; C 1.137 1.457 -0.901; H 0.726 2.443 -0.661; H 1.133 1.328 -1.988; H 2.171 1.409 -0.546; C -1.937 0.224 -0.653; H -2.590 -0.513 -0.175; H -2.295 1.228 -0.402; H -1.993 0.090 -1.738; F 0.616 -1.606 -0.371"}}, {"species": "CH4", "name": "methane", "formula": "CH4", "smiles": "C", "spin": "singlet"}], "run_times": ["search over shapes, conformers and spins, with the learned potential OrbMol-v2, 4 runs (2 to 17 atoms): 10 to 61 s each on 4 vCPUs (AMD EPYC).", "PBE0-D3(BJ) relaxations and vibrations, in the DFT code (17 atoms): 216 s on 8 vCPUs (AMD EPYC).", "single points in four functionals, with PBE0's charges and bond orders, in the DFT code, 2 runs (17 to 19 atoms): 95 to 132 s each on 8 vCPUs (AMD EPYC).", "PBE0-D3(BJ) relaxations and vibrations, in the DFT code, 3 runs (2 to 14 atoms): 4 to 173 s each on 4 vCPUs (AMD EPYC).", "single points in four functionals, with PBE0's charges and bond orders, in the DFT code, 3 runs (2 to 14 atoms): 9 to 128 s each on 4 vCPUs (AMD EPYC).", "CCSD(T) in a triple-zeta basis, and MP2 in a quadruple-zeta one, in the DFT code, 3 runs (14 to 19 atoms): 80 to 352 s each on 16 vCPUs (AMD EPYC).", "CCSD(T) in a triple-zeta basis, and MP2 in a quadruple-zeta one, in the DFT code, 2 runs (2 to 5 atoms): 3 to 5 s each on 4 vCPUs (AMD EPYC).", "search for the saddle point, with the learned potential OrbMol-v2 (19 atoms): 364 s on 4 vCPUs (AMD EPYC).", "PBE0-D3(BJ) saddle search and vibrations, in the DFT code (19 atoms): 137 s on 8 vCPUs (AMD EPYC)."]}